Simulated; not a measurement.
{"formula": "Rb2MgFeH6", "space_group": "P-3m1", "property": "band gap", "method": {"name": "HSE06, without phonons or spin–orbit coupling, but for the values that name the coupling", "program": "dft", "known_error": "In our tests on eight compounds of Cr, Fe, Co or Ni without moments, HSE06's gap was always wider than the measured one, by 0.5 to 2.3 eV, about as much as it lay above plain r²SCAN's."}, "notes": ["If this gap lies between the filled and the empty d levels of Fe, HSE06 may overstate it, since in pyrite it sets such levels over 1 eV farther apart than GW does (Zhang and Jiang, 2021, Front. Chem. 9, 747972)."], "values": {"band_gap_eV": 3.7, "gap_type": "direct", "valence_top_at": "Γ", "conduction_bottom_at": "Γ", "least_direct_gap_eV": 3.7, "band_gap_with_spin_orbit_eV": 3.67}, "structure": {"cell": {"a": 6.008, "c": 4.766}, "sites": [["Rb", "2d", "1/3", "2/3", 0.2848], ["Mg", "1a", 0, 0, 0], ["Fe", "1b", 0, 0, 0.5], ["H", "6i", 0.1296, 0.8704, 0.694]], "relaxed_in": "r²SCAN", "starting_structure": "a guess, made by putting other elements into another crystal's structure, and relaxing or resizing it with learned potentials"}, "ground_state": {"method": "r²SCAN", "program": "dft", "energy_above_hull_meV_per_atom": 0, "band_gap_eV": 1.98, "magnetic_order": "none"}, "notes_on_the_results": {"notes": ["The gap with spin–orbit coupling is HSE06's, less the 0.03 eV that the coupling takes from the gap in r²SCAN on this structure."]}, "run_times": {"this_property": ["HSE06 single point with band energies (10 atoms, 80 k-points, bands at 4 k-points): 8 s on 16 vCPUs (AMD EPYC).", "r²SCAN+SOC single point with band energies (10 atoms, 80 k-points, with a search for the band edges over many further k-points): 5 s on 16 vCPUs (Intel Xeon).", "Together these used 3.5 vCPU-minutes.", "Of these, the runs added for a study of the band edges with spin–orbit coupling (methods run: r²SCAN+SOC) used 80 vCPU-seconds.", "A calculation may also rest on runs that weren't added for it."]}}